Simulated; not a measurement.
{"formula": "NaBaIrH6", "space_group": "F-43m", "property": "Seebeck coefficient against doping and temperature", "of": {"carriers": "holes"}, "method": {"name": "Boltzmann equation at a constant relaxation time, on r²SCAN's bands with spin–orbit coupling", "program": "The DFT code and BoltzTraP2 26.3.1", "known_error": "In our only tests with gaps over 1 eV in r²SCAN, on three oxides and TiCoSb, whose gaps reach 2.2 eV, it fell short of all 14 measured coefficients, typically by a third."}, "notes": ["BoltzTraP2 interpolated the bands from 62 k-points that symmetry leaves distinct, and misses further points near the edges by about 1 meV.", "Each mass is that of one parabolic band with as many holes and the same conductivity or Seebeck coefficient.", "While one sign of carrier conducts, the coefficient depends on how the relaxation time changes with energy, and not on its length. The second set of values has scattering in proportion to the density of states, which in doped crystals missed measurements by more, nearly always falling short, and sometimes had the wrong sign.", "Doping only moves the Fermi level in the static crystal's bands, which is crude at 10²¹ per cm³. Phonon drag and polarons are left out, and whether the crystal can be so doped or so heated isn't calculated.", "The remaining notes are on the crystal's structure and ground state.", "The gap in r²SCAN is typically 20 to 30% too narrow, by our tests.", "With spin–orbit coupling a gap in r²SCAN is usually too narrow, so it needn't be nearer the real one than the gap without."], "caution": "Some of these results are doubtful; see the notes after them.", "values": {"net_doping_per_cm3": [1e+18, 1e+19, 1e+20, 1e+21], "seebeck_coefficient_microvolt_per_K": {"300 K": [805, 606, 408, 209], "600 K": [827, 628, 429, 227], "900 K": [834, 636, 437, 234]}, "seebeck_coefficient_with_scattering_by_density_of_states_microvolt_per_K": {"300 K": [734, 536, 338, 143], "600 K": [794, 595, 396, 195], "900 K": [813, 615, 416, 214]}, "conductivity_over_relaxation_time_1e18_per_ohm_m_s": {"300 K": [0.00076, 0.0075, 0.075, 0.67], "600 K": [0.00035, 0.0035, 0.035, 0.33], "900 K": [0.00023, 0.0023, 0.023, 0.21]}, "fermi_level_below_the_valence_band_top_eV": {"300 K": [-0.2, -0.14, -0.08, -0.02], "600 K": [-0.44, -0.33, -0.21, -0.08], "900 K": [-0.7, -0.52, -0.34, -0.15]}, "conductivity_mass_in_electron_masses": {"300 K": [37, 37, 38, 42], "600 K": [80, 80, 80, 86], "900 K": [120, 120, 120, 130]}, "seebeck_mass_in_electron_masses": {"300 K": [11, 11, 11, 10], "600 K": [6.6, 6.6, 6.5, 6.0], "900 K": [4.7, 4.7, 4.6, 4.3]}, "highest_power_factor_over_relaxation_time_1e10_W_per_m_K2_s": {"300 K": 2.9, "600 K": 1.7, "900 K": 1.2}, "doping_at_that_power_factor_per_cm3": {"300 K": 1e+21, "600 K": 1e+21, "900 K": 1e+21}, "seebeck_coefficient_at_that_power_factor_microvolt_per_K": {"300 K": 209, "600 K": 227, "900 K": 234}, "gap_of_these_bands_eV": 3.24}, "structure": {"cell": {"a": 7.789}, "sites": [["Na", "4a", 0, 0, 0], ["Ba", "4b", 0.5, 0.5, 0.5], ["Ir", "4c", 0.25, 0.25, 0.25], ["H", "24g", 0.0351, 0.25, 0.25]], "relaxed_in": "r²SCAN", "starting_structure": "a calculated one from the Materials Project"}, "ground_state": {"method": "r²SCAN", "program": "dft", "energy_above_hull_meV_per_atom": 0, "magnetic_order": "none"}, "notes_on_the_results": {"notes": ["The holes are so heavy that they may hop rather than move in bands, which the calculation assumes.", "The bands have a gap of 3.24 eV, against a gap of 3.57 eV without spin–orbit coupling.", "Within 0.3 eV of their top, the valence bands have maxima at Γ (one valley) and at W (one valley, in one spin–orbit branch, 0.06 eV lower). Valleys with a barrier of under 15 meV between them count as one. Where the coupling parts the spins, a valley that is named for a point may lie beside it.", "The highest power factor is sought among the dopings of 10¹⁷ to 10²¹ per cm³ that give the coefficient the carriers' own sign, and leave the Fermi level within 0.5 eV of the gap. At 300, 600 and 900 K it is still rising at one of those limits."]}, "run_times": {"this_property": ["r²SCAN+SOC single point with band energies, 2 runs (9 atoms, 4×4×4 k-mesh): 9 s (bands at 19 k-points) and 12 s (bands at 20 k-points) on 4 vCPUs (AMD EPYC).", "r²SCAN+SOC single point with band energies (9 atoms, 4×4×4 k-mesh, bands at 63 k-points): 18 s on 16 vCPUs (Intel Xeon).", "BoltzTraP2, band interpolation and Boltzmann transport (9 atoms, 10 bands, 62 irreducible k-points): 8 s on 4 vCPUs (AMD EPYC).", "BoltzTraP2, band interpolation and search for valleys (9 atoms, 10 bands, 62 irreducible k-points): 3 s on 4 vCPUs (AMD EPYC).", "Together these used 6.9 vCPU-minutes."]}}